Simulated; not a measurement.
{"formula": "Ba2LaSbO6", "space_group": "Fm-3m", "property": "elastic stiffness", "method": {"name": "r²SCAN, from the stresses under strains of about 1% with the atoms relaxed, at 0 K", "program": "dft", "known_error": "In our tests of r²SCAN on semiconductors and insulators without moments, the bulk modulus was typically 6% from the measured one (167 crystals), and the shear modulus 4%, mostly too high (57)."}, "notes": ["The constants are the independent ones, in Voigt's notation.", "The first three moduli are a polycrystal's, as Hill's means of Reuss's and Voigt's bounds, and they give the sound speeds and the Debye temperature. The hydrostatic bulk modulus is a single crystal's, in the limit of zero pressure. The minimum conductivity is Cahill's estimate of what vibrations alone would carry in the same solid fully disordered, at high temperature, and isn't the crystal's.", "An elastically stable crystal can still have unstable vibrations.", "The values leave out spin–orbit coupling.", "The remaining notes are on the crystal's structure and ground state.", "The gap in r²SCAN is typically 20 to 30% too narrow, by our tests."], "caution": "The crystal's structure or ground state is in some doubt; see the notes after the results.", "values": {"bulk_modulus_GPa": 131, "shear_modulus_GPa": 56.4, "young_modulus_GPa": 148, "poisson_ratio": 0.31, "elastically_stable": true, "elastic_constants_GPa": {"C11": 256, "C12": 68.2, "C44": 39.7}, "density_g_per_cm3": 6.44, "hydrostatic_bulk_modulus_GPa": 131, "bulk_modulus_bounds_GPa": [131, 131], "shear_modulus_bounds_GPa": [51.6, 61.3], "universal_anisotropy_index": 0.94, "bulk_over_shear_modulus": 2.31, "young_moduli_along_x_y_z_GPa": [227, 227, 227], "linear_compressibilities_along_x_y_z_per_TPa": [2.55, 2.55, 2.55], "longitudinal_sound_speed_km_per_s": 5.65, "transverse_sound_speed_km_per_s": 2.96, "mean_sound_speed_km_per_s": 3.31, "debye_temperature_K": 389, "minimum_lattice_thermal_conductivity_W_per_m_K": 1.0}, "structure": {"cell": {"a": 8.667}, "sites": [["Ba", "8c", 0.25, 0.25, 0.25], ["La", "4a", 0, 0, 0], ["Sb", "4b", 0.5, 0.5, 0.5], ["O", "24e", 0.2705, 0, 0]], "relaxed_in": "r²SCAN", "starting_structure": "a calculated one from the Open Quantum Materials Database"}, "ground_state": {"method": "r²SCAN", "program": "dft", "energy_above_hull_meV_per_atom": 9, "magnetic_order": "none"}, "notes_on_the_results": {"notes": ["The remaining notes are on the crystal's structure and ground state.", "The crystal lies 9 meV per atom above another structure of this formula, one from the Materials Project in space group R-3."]}, "run_times": {"this_property": ["r²SCAN relaxation in a fixed cell for the elastic constants, 3 runs (10 atoms, 5×5×5 k-mesh): from 4 s (1 step) to 10 s (4 steps) on 4 vCPUs (AMD EPYC), summing to 24 s."]}}